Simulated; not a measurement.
{"material": "amorphous Ta₀.₈Ca₀.₂O₁.₆N₀.₄ on GaN", "family": "amorphous insulators on GaN and silicon carbide", "design": {"channel": "GaN", "host": "Ta", "guest": "Ca", "share": 0.2, "nitrogen": 0.2}, "what": "one cell of amorphous Ta₀.₈Ca₀.₂O₁.₆N₀.₄", "formula": "Ca7Ta28N14O56", "method": "Quenched from the melt with the learned potential PET-MAD, which also gave the vibrations, and relaxed with its cell in r²SCAN (our DFT code). The gap with vibrations is from one snapshot, so its difference from the gap at rest is noisy. A gap is at Γ. It passes over one filled level for every 20 anions, and up to as many empty ones that are spread over fewer than ten atoms. The optical permittivity is from r²SCAN in VASP.", "check_against_measurements": {"summary": "Barriers for holes were compared with 18 photoemission values from three groups, mostly of simple oxides on GaN. A change of insulator within one group's values was 0.63 eV off, against 1.03 eV for predicting no change, but among the metal oxides alone it was hardly better than predicting no change. Barriers for electrons failed the same check (1.6 eV off, no better than no change), and oxynitrides, the interface's own dipole and the other properties are unchecked.", "properties": {"barrier for holes": {"bar": "missed, with an error in a change of 0.63 eV, where 0.5 was allowed and predicting no change gives 1.03", "least_change_taken_as_resolved": "0.65 eV"}}, "failed": {"barrier for electrons": "an error in a change of 1.63 eV, against a bar of 0.50 and 1.60 for predicting no change"}}, "known_limit": "Against 12 measured cases on GaN and SiC, ten of this method's conduction edges were within about 0.8 eV, as often high as low. MgO's was about 3 eV too low, and that of an oxide of Al and Ti 1.5 eV too high. So a change in the barrier for electrons between insulators was no better than predicting none.", "caveats": ["By our own rule, a cell is partly crystallised if its cations' strongest Bragg peak is over half a perfect crystal's. Glassy ones have 0.15 to 0.4 of it, and some lie between.", "The hybrid's gaps of these glasses can miss those of real films by about 2 eV either way. Silica's is 9.9 eV against a measured 8.9 (Afanas'ev and Stesmans, 2000), and MgO's barriers on GaN are 2.3 eV for holes and 0.1 for electrons, against a measured 1.2 and 2.8 (Supardan and colleagues, 2019)."], "quench_ps": 14.1, "partly_crystallised": false, "density_g_cm3": 6.598, "optical_permittivity_zz": 4.264, "gap_ev": {"r2scan": 2.929, "hse06": 3.798, "dielectric_dependent_pbe0": 4.429, "dielectric_dependent_pbe0_with_vibrations": 4.401}, "cations": {"Ca": {"anions_around": 6.143, "median_bond_angstrom": 2.388}, "Ta": {"anions_around": 5.429, "median_bond_angstrom": 1.989}}, "largest_force_left_ev_angstrom": 0.044, "structure_from_learned_potential": {"lattice_angstrom": [[11.813, 0.0, 0.0], [0.0, 11.813, 0.0], [0.0, 0.0, 11.813]], "sites_fractional": [["O", 0.4901, 0.9193, 0.9491], ["Ta", 0.2383, 0.9384, 0.7463], ["Ta", 0.1547, 0.4865, 0.2866], ["O", 0.8754, 0.5657, 0.9117], ["Ca", 0.4271, 0.986, 0.1339], ["O", 0.6769, 0.6869, 0.0952], ["N", 0.9386, 0.8605, 0.1518], ["Ca", 0.255, 0.7054, 0.9432], ["O", 0.0653, 0.4135, 0.8996], ["O", 0.125, 0.9874, 0.8643], ["Ta", 0.7595, 0.249, 0.1729], ["O", 0.3141, 0.8159, 0.797], ["O", 0.1335, 0.2101, 0.7893], ["Ta", 0.1511, 0.3616, 0.0376], ["O", 0.9628, 0.475, 0.7183], ["O", 0.2833, 0.8774, 0.2941], ["O", 0.0764, 0.6014, 0.5642], ["O", 0.4547, 0.8651, 0.4486], ["O", 0.9503, 0.6936, 0.7296], ["Ta", 0.8968, 0.4639, 0.2278], ["N", 0.4968, 0.5386, 0.1977], ["O", 0.8884, 0.2449, 0.7782], ["Ta", 0.7035, 0.5892, 0.4384], ["O", 0.6982, 0.7387, 0.5178], ["O", 0.8808, 0.3098, 0.269], ["N", 0.0167, 0.314, 0.5737], ["O", 0.706, 0.8012, 0.7426], ["Ta", 0.8777, 0.9643, 0.2582], ["O", 0.1123, 0.8019, 0.459], ["O", 0.1733, 0.7941, 0.1011], ["O", 0.829, 0.5372, 0.5468], ["Ta", 0.0203, 0.5951, 0.8304], ["Ta", 0.018, 0.7313, 0.1155], ["Ta", 0.311, 0.2558, 0.308], ["N", 0.3865, 0.4321, 0.7569], ["O", 0.4684, 0.1257, 0.4966], ["O", 0.1037, 0.6465, 0.236], ["O", 0.2062, 0.1842, 0.4165], ["Ta", 0.2612, 0.7424, 0.2267], ["O", 0.2972, 0.2265, 0.6234], ["Ta", 0.4681, 0.5203, 0.3754], ["O", 0.6272, 0.3585, 0.8095], ["O", 0.6655, 0.5532, 0.9106], ["N", 0.4945, 0.9592, 0.7171], ["N", 0.6049, 0.4679, 0.4539], ["O", 0.2893, 0.9771, 0.5963], ["Ta", 0.0278, 0.3233, 0.7535], ["Ca", 0.5207, 0.7753, 0.816], ["O", 0.1086, 0.8624, 0.6828], ["O", 0.4559, 0.2178, 0.8064], ["Ta", 0.3175, 0.2926, 0.7734], ["Ta", 0.4856, 0.0431, 0.8539], ["N", 0.5771, 0.6736, 0.3527], ["O", 0.7101, 0.2411, 0.0189], ["Ta", 0.6091, 0.8406, 0.3979], ["Ta", 0.9771, 0.479, 0.533], ["O", 0.288, 0.5813, 0.2992], ["Ta", 0.1777, 0.2947, 0.5389], ["O", 0.1823, 0.3913, 0.6838], ["O", 0.6423, 0.2458, 0.2662], ["Ta", 0.5742, 0.2644, 0.9365], ["Ta", 0.7658, 0.5634, 0.0301], ["O", 0.9008, 0.6143, 0.1297], ["N", 0.0086, 0.4753, 0.3722], ["O", 0.3149, 0.066, 0.8342], ["Ta", 0.0333, 0.7662, 0.5841], ["Ta", 0.7505, 0.8797, 0.617], ["O", 0.0445, 0.6968, 0.9594], ["N", 0.6354, 0.9512, 0.5274], ["Ca", 0.1741, 0.9762, 0.4129], ["O", 0.9916, 0.0045, 0.3513], ["O", 0.8946, 0.8353, 0.5521], ["Ta", 0.4122, 0.5153, 0.0544], ["Ca", 0.2774, 0.556, 0.6436], ["O", 0.0855, 0.2136, 0.0342], ["Ca", 0.7626, 0.6071, 0.7417], ["Ta", 0.5242, 0.4949, 0.8249], ["Ta", 0.1865, 0.1104, 0.9474], ["O", 0.8117, 0.0196, 0.6839], ["O", 0.7048, 0.221, 0.5988], ["N", 0.4902, 0.3906, 0.9908], ["O", 0.4975, 0.1366, 0.0027], ["Ta", 0.4629, 0.9857, 0.558], ["O", 0.2486, 0.5024, 0.0368], ["N", 0.7749, 0.4276, 0.1186], ["Ta", 0.7583, 0.1616, 0.7257], ["N", 0.3899, 0.73, 0.1321], ["N", 0.2231, 0.3489, 0.2057], ["O", 0.0452, 0.4463, 0.1476], ["O", 0.2563, 0.0418, 0.0601], ["Ca", 0.5881, 0.2634, 0.4499], ["O", 0.3905, 0.5755, 0.4942], ["O", 0.2648, 0.2803, 0.9402], ["O", 0.5681, 0.6005, 0.7174], ["O", 0.7589, 0.8914, 0.3372], ["O", 0.6444, 0.118, 0.8306], ["O", 0.8193, 0.0976, 0.186], ["O", 0.2123, 0.4118, 0.4381], ["Ta", 0.545, 0.7, 0.1859], ["O", 0.5575, 0.8625, 0.2411], ["O", 0.3789, 0.1416, 0.2399], ["O", 0.8, 0.5604, 0.3187], ["O", 0.4245, 0.3551, 0.364], ["O", 0.1716, 0.6125, 0.7943], ["N", 0.4442, 0.6107, 0.9296]]}, "structure_after_r2scan": {"lattice_angstrom": [[12.09, 0.322, 0.164], [0.322, 11.523, 0.204], [0.164, 0.204, 11.646]], "sites_fractional": [["O", 0.482, 0.9027, 0.9336], ["Ta", 0.2377, 0.94, 0.7368], ["Ta", 0.1597, 0.4795, 0.2964], ["O", 0.8734, 0.5967, 0.9114], ["Ca", 0.4198, 0.9687, 0.1297], ["O", 0.6727, 0.6877, 0.0793], ["N", 0.9485, 0.8586, 0.1487], ["Ca", 0.2523, 0.7051, 0.9347], ["O", 0.0601, 0.4174, 0.9075], ["O", 0.1363, 0.9686, 0.8729], ["Ta", 0.7715, 0.2521, 0.1748], ["O", 0.3139, 0.8058, 0.7743], ["O", 0.1093, 0.1907, 0.7966], ["Ta", 0.1632, 0.3557, 0.0569], ["O", 0.9564, 0.483, 0.7262], ["O", 0.2748, 0.8763, 0.2936], ["O", 0.0661, 0.6066, 0.5639], ["O", 0.4569, 0.8726, 0.4411], ["O", 0.9593, 0.7056, 0.7341], ["Ta", 0.905, 0.4587, 0.2369], ["N", 0.5069, 0.536, 0.1942], ["O", 0.8741, 0.2555, 0.7868], ["Ta", 0.6951, 0.5852, 0.4464], ["O", 0.6925, 0.7475, 0.5094], ["O", 0.8917, 0.2996, 0.2726], ["N", 0.0218, 0.3185, 0.5914], ["O", 0.6977, 0.8119, 0.7328], ["Ta", 0.8835, 0.9629, 0.2561], ["O", 0.1024, 0.8005, 0.4553], ["O", 0.1735, 0.7832, 0.0984], ["O", 0.8239, 0.5417, 0.5535], ["Ta", 0.0295, 0.5911, 0.8343], ["Ta", 0.021, 0.7186, 0.1221], ["Ta", 0.3323, 0.2382, 0.3291], ["N", 0.4001, 0.443, 0.7463], ["O", 0.4369, 0.1452, 0.4578], ["O", 0.104, 0.6467, 0.2514], ["O", 0.2078, 0.1841, 0.4302], ["Ta", 0.2598, 0.7396, 0.2268], ["O", 0.3089, 0.2307, 0.6333], ["Ta", 0.4702, 0.5242, 0.3727], ["O", 0.6327, 0.3276, 0.8107], ["O", 0.6775, 0.5209, 0.912], ["N", 0.4881, 0.9689, 0.6987], ["N", 0.5959, 0.4681, 0.4651], ["O", 0.2903, 0.985, 0.5835], ["Ta", 0.0164, 0.3205, 0.771], ["Ca", 0.5148, 0.7709, 0.7912], ["O", 0.1059, 0.8853, 0.6685], ["O", 0.4532, 0.2151, 0.8151], ["Ta", 0.3252, 0.3091, 0.7767], ["Ta", 0.4814, 0.037, 0.8434], ["N", 0.5798, 0.6735, 0.3469], ["O", 0.7021, 0.2302, 0.0297], ["Ta", 0.6139, 0.847, 0.3877], ["Ta", 0.9734, 0.4846, 0.5405], ["O", 0.2918, 0.5699, 0.2891], ["Ta", 0.1801, 0.2922, 0.555], ["O", 0.1815, 0.3873, 0.7039], ["O", 0.6594, 0.2486, 0.2761], ["Ta", 0.5688, 0.2399, 0.953], ["Ta", 0.7702, 0.5622, 0.026], ["O", 0.8978, 0.6142, 0.1399], ["N", 0.0095, 0.4704, 0.3774], ["O", 0.3106, 0.0625, 0.8268], ["Ta", 0.0244, 0.7816, 0.5883], ["Ta", 0.7398, 0.9076, 0.6129], ["O", 0.0553, 0.6805, 0.966], ["N", 0.6256, 0.9743, 0.5066], ["Ca", 0.1631, 0.9782, 0.4133], ["O", 0.9869, 0.0031, 0.3527], ["O", 0.8846, 0.8545, 0.5559], ["Ta", 0.4173, 0.5137, 0.0565], ["Ca", 0.2687, 0.5593, 0.6258], ["O", 0.0957, 0.2125, 0.0466], ["Ca", 0.7757, 0.6195, 0.7424], ["Ta", 0.5349, 0.4883, 0.824], ["Ta", 0.1854, 0.1017, 0.9459], ["O", 0.7817, 0.0421, 0.6839], ["O", 0.7027, 0.2501, 0.5992], ["N", 0.4875, 0.381, 0.9923], ["O", 0.4889, 0.1169, 0.0112], ["Ta", 0.4558, 0.9995, 0.5373], ["O", 0.2582, 0.4979, 0.0361], ["N", 0.7982, 0.4191, 0.1138], ["Ta", 0.7356, 0.1974, 0.739], ["N", 0.3923, 0.7337, 0.1335], ["N", 0.2298, 0.3382, 0.2201], ["O", 0.0573, 0.4517, 0.1545], ["O", 0.2555, 0.0298, 0.0607], ["Ca", 0.5885, 0.2625, 0.4514], ["O", 0.3857, 0.5973, 0.4819], ["O", 0.2606, 0.2778, 0.9357], ["O", 0.5885, 0.5926, 0.7153], ["O", 0.7592, 0.8924, 0.3276], ["O", 0.634, 0.1046, 0.8386], ["O", 0.8382, 0.0973, 0.1709], ["O", 0.2156, 0.4181, 0.4567], ["Ta", 0.5462, 0.7011, 0.1793], ["O", 0.562, 0.8656, 0.2296], ["O", 0.382, 0.1319, 0.2347], ["O", 0.7906, 0.5369, 0.3278], ["O", 0.4298, 0.3598, 0.3583], ["O", 0.1731, 0.6153, 0.7861], ["N", 0.4544, 0.6064, 0.9241]]}, "run_times": ["r²SCAN and HSE06 on the channel's crystal in our DFT code (4 atoms): 11 s on 16 vCPUs (Intel Xeon).", "melt, quench and vibrations of the glass with PET-MAD, 6 runs (105 atoms): 1,223 to 2,577 s each on 4 vCPUs (AMD EPYC, Intel Xeon).", "r²SCAN relaxation of the glass in our DFT code, 6 runs (105 atoms): 438 to 1,226 s each on 16 vCPUs (Intel Xeon).", "levels of the glass in our DFT code, once with HSE06 and twice with dielectric-dependent PBE0, 6 runs (105 atoms): 366 to 1,167 s each on 16 vCPUs (Intel Xeon).", "melt and quench of the insulator on the channel with PET-MAD, 10 runs (281 atoms): 784 to 1,726 s each on 16 vCPUs (AMD EPYC, Intel Xeon).", "r²SCAN relaxation of the stack in our DFT code, 10 runs (371 atoms): 532 to 1,180 s each on 16 vCPUs (Intel Xeon)."]}